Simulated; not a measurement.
{"formula": "MgFeGeO4", "space_group": "Imma", "property": "infrared spectrum", "method": {"name": "r²SCAN+U (U = 2.5 eV on Fe), from the harmonic vibrations at Γ and the Born charges, with those charges from Berry phases, and with the electronic permittivity in HSE06", "program": "dft", "known_error": "In our tests of r²SCAN on 200 measured infrared and Raman lines of 41 crystals, half of the frequencies were within 1.6% and nine in ten within 7%, soft ones worst, but no intensity was compared with a measurement; none of those tests was on a magnet."}, "notes": ["In our tests HSE06's electronic permittivity was 5% below the measured one in MnO, and 7 to 25% below PBEsol+U's in four oxides.", "By symmetry, the optical modes are 5Ag + 2B1g + 4B2g + 4B3g, seen in Raman spectra alone; 8B1u + 6B2u + 6B3u, seen in infrared spectra alone; and 4Au, seen in neither.", "Only a few kinds of bond are examined in naming a mode's motion, so it may also stretch others.", "The lines are at their harmonic, transverse frequencies. Stability away from Γ wasn't calculated. Intensities are areas, averaged over directions and for a mole of the formula as it's written. A relative one has the largest as 100, and is null where symmetry forbids the line. Brackets give the direction of the field that is absorbed. Only the main shares of the kinetic energy are given.", "The remaining notes are on the crystal's structure and ground state.", "In our tests on oxides, the gap in r²SCAN with a U missed measured ones by 0.5 eV on average, and was about as often too wide as too narrow.", "r²SCAN+U can choose the wrong magnetic order, or give one to a crystal that really has none."], "caution": "Some of these results are doubtful; see the notes after them.", "structure": {"cell": {"a": 5.823, "b": 5.966, "c": 8.368}, "sites": [["Mg", "4a", 0, 0, 0], ["Fe", "4c", 0.25, 0.25, 0.25], ["Ge", "4e", 0, 0.25, 0.6248], ["O", "8h", 0, 0.0079, 0.7492], ["O", "8i", 0.2498, 0.25, 0.9971]], "relaxed_in": "r²SCAN+U (U = 2.5 eV on Fe)", "starting_structure": "a calculated one from the Alexandria database"}, "values": {"infrared_active_lines": 20, "strongest_line_cm-1": 348, "its_intensity_km_per_mol": 753, "total_intensity_km_per_mol": 4269, "highest_polar_longitudinal_frequency_cm-1": 789, "lines": [{"frequency_cm-1": 167, "symmetry": "B3u (∥ a)", "relative_intensity": 0, "raman_active": false, "kinetic_energy": "Fe 78%"}, {"frequency_cm-1": 169, "symmetry": "Au", "relative_intensity": null, "raman_active": false, "kinetic_energy": "Fe 80%"}, {"frequency_cm-1": 184, "symmetry": "B2u (∥ b)", "relative_intensity": 1, "raman_active": false, "kinetic_energy": "Mg 48%, Fe 35%, O 16%"}, {"frequency_cm-1": 190, "symmetry": "B3u (∥ a)", "relative_intensity": 0, "raman_active": false, "kinetic_energy": "Fe 63%, Ge 28%"}, {"frequency_cm-1": 201, "symmetry": "B1u (∥ c)", "relative_intensity": 1, "raman_active": false, "kinetic_energy": "Fe 62%, Ge 17%"}, {"frequency_cm-1": 202, "symmetry": "B2g", "relative_intensity": null, "raman_active": true, "kinetic_energy": "Ge 74%, O 26%", "motion": "shifts GeO₄ groups"}, {"frequency_cm-1": 207, "symmetry": "Ag", "relative_intensity": null, "raman_active": true, "kinetic_energy": "Ge 74%, O 26%", "motion": "shifts GeO₄ groups"}, {"frequency_cm-1": 209, "symmetry": "B3g", "relative_intensity": null, "raman_active": true, "kinetic_energy": "Ge 74%, O 26%", "motion": "shifts GeO₄ groups"}, {"frequency_cm-1": 249, "symmetry": "B2u (∥ b)", "relative_intensity": 5, "raman_active": false, "kinetic_energy": "Mg 47%, Ge 27%, O 26%"}, {"frequency_cm-1": 259, "symmetry": "B1u (∥ c)", "relative_intensity": 2, "raman_active": false, "kinetic_energy": "Fe 66%, Mg 17%"}, {"frequency_cm-1": 275, "symmetry": "B1g", "relative_intensity": null, "raman_active": true, "kinetic_energy": "O 100%", "motion": "turns GeO₄ groups"}, {"frequency_cm-1": 288, "symmetry": "Au", "relative_intensity": null, "raman_active": false, "kinetic_energy": "Mg 71%, Fe 18%"}, {"frequency_cm-1": 289, "symmetry": "B2g", "relative_intensity": null, "raman_active": true, "kinetic_energy": "O 100%", "motion": "turns GeO₄ groups"}, {"frequency_cm-1": 291, "symmetry": "B3g", "relative_intensity": null, "raman_active": true, "kinetic_energy": "O 100%", "motion": "turns GeO₄ groups"}, {"frequency_cm-1": 323, "symmetry": "B1g", "relative_intensity": null, "raman_active": true, "kinetic_energy": "O 100%", "motion": "bends GeO₄ groups"}, {"frequency_cm-1": 324, "symmetry": "Ag", "relative_intensity": null, "raman_active": true, "kinetic_energy": "O 100%", "motion": "bends GeO₄ groups"}, {"frequency_cm-1": 340, "symmetry": "B2u (∥ b)", "relative_intensity": 59, "raman_active": false, "kinetic_energy": "Fe 33%, O 33%, Mg 25%", "motion": "stretches Fe–O"}, {"frequency_cm-1": 348, "symmetry": "B3u (∥ a)", "relative_intensity": 100, "raman_active": false, "kinetic_energy": "O 70%, Mg 20%", "motion": "stretches Fe–O"}, {"frequency_cm-1": 357, "symmetry": "B1u (∥ c)", "relative_intensity": 91, "raman_active": false, "kinetic_energy": "Mg 48%, O 45%", "motion": "stretches Mg–O"}, {"frequency_cm-1": 382, "symmetry": "B1u (∥ c)", "relative_intensity": 2, "raman_active": false, "kinetic_energy": "Fe 34%, Mg 33%, O 17%"}, {"frequency_cm-1": 388, "symmetry": "B2u (∥ b)", "relative_intensity": 0, "raman_active": false, "kinetic_energy": "O 75%, Mg 24%", "motion": "turns GeO₄ groups"}, {"frequency_cm-1": 392, "symmetry": "B3u (∥ a)", "relative_intensity": 10, "raman_active": false, "kinetic_energy": "O 85%", "motion": "turns GeO₄ groups"}, {"frequency_cm-1": 393, "symmetry": "Au", "relative_intensity": null, "raman_active": false, "kinetic_energy": "O 82%, Mg 16%", "motion": "turns GeO₄ groups"}, {"frequency_cm-1": 419, "symmetry": "B3u (∥ a)", "relative_intensity": 0, "raman_active": false, "kinetic_energy": "Mg 45%, Ge 22%, Fe 18%"}, {"frequency_cm-1": 427, "symmetry": "B2u (∥ b)", "relative_intensity": 44, "raman_active": false, "kinetic_energy": "Mg 44%, O 37%", "motion": "stretches Mg–O"}, {"frequency_cm-1": 456, "symmetry": "B1u (∥ c)", "relative_intensity": 11, "raman_active": false, "kinetic_energy": "Mg 80%", "motion": "stretches Mg–O"}, {"frequency_cm-1": 475, "symmetry": "B3g", "relative_intensity": null, "raman_active": true, "kinetic_energy": "O 86%", "motion": "bends GeO₄ groups"}, {"frequency_cm-1": 485, "symmetry": "Ag", "relative_intensity": null, "raman_active": true, "kinetic_energy": "O 87%", "motion": "bends GeO₄ groups"}, {"frequency_cm-1": 489, "symmetry": "Au", "relative_intensity": null, "raman_active": false, "kinetic_energy": "O 98%", "motion": "bends GeO₄ groups"}, {"frequency_cm-1": 490, "symmetry": "B1u (∥ c)", "relative_intensity": 2, "raman_active": false, "kinetic_energy": "O 98%", "motion": "bends GeO₄ groups"}, {"frequency_cm-1": 501, "symmetry": "B2g", "relative_intensity": null, "raman_active": true, "kinetic_energy": "O 89%", "motion": "bends GeO₄ groups"}, {"frequency_cm-1": 641, "symmetry": "B3g", "relative_intensity": null, "raman_active": true, "kinetic_energy": "O 88%", "motion": "stretches Ge–O antisymmetrically"}, {"frequency_cm-1": 658, "symmetry": "B2u (∥ b)", "relative_intensity": 90, "raman_active": false, "kinetic_energy": "O 85%, Ge 15%", "motion": "stretches Ge–O antisymmetrically"}, {"frequency_cm-1": 662, "symmetry": "Ag", "relative_intensity": null, "raman_active": true, "kinetic_energy": "O 87%", "motion": "stretches Ge–O antisymmetrically"}, {"frequency_cm-1": 663, "symmetry": "B3u (∥ a)", "relative_intensity": 69, "raman_active": false, "kinetic_energy": "O 84%, Ge 16%", "motion": "stretches Ge–O antisymmetrically"}, {"frequency_cm-1": 664, "symmetry": "B2g", "relative_intensity": null, "raman_active": true, "kinetic_energy": "O 86%", "motion": "stretches Ge–O antisymmetrically"}, {"frequency_cm-1": 665, "symmetry": "B1u (∥ c)", "relative_intensity": 77, "raman_active": false, "kinetic_energy": "O 84%, Ge 15%", "motion": "stretches Ge–O antisymmetrically"}, {"frequency_cm-1": 734, "symmetry": "B1u (∥ c)", "relative_intensity": 1, "raman_active": false, "kinetic_energy": "O 99%", "motion": "stretches Ge–O symmetrically"}, {"frequency_cm-1": 749, "symmetry": "Ag", "relative_intensity": null, "raman_active": true, "kinetic_energy": "O 100%", "motion": "stretches Ge–O symmetrically"}]}, "ground_state": {"method": "r²SCAN+U", "program": "dft", "energy_above_hull_meV_per_atom": 0, "magnetic_order": "antiferromagnetic"}, "notes_on_the_results": {"notes": ["The second strongest line, at 357 cm⁻¹, is 91% as strong as the strongest, so a small error could make them change places.", "The Born charges, as means over directions and each element's atoms, are 2.23 for Mg, 2.26 for Fe, 3.34 for Ge and −1.96 for O. A line's dipole needn't follow from the mean Born charges, since their principal values run from −2.64 to −1.59 for O."]}, "run_times": {"this_property": ["r²SCAN+U finite-difference Γ-point phonons with their ground state (28 atoms, 72 k-points, spin-polarised): 29 min on 16 vCPUs (Intel Xeon).", "r²SCAN+U single point with Berry-phase polarisation, 16 runs (28 atoms, 100 k-points, spin-polarised): 35 s to 2.5 min each on 16 vCPUs (Intel Xeon), summing to 25 min.", "HSE06 single point (28 atoms, 3×3×3 k-mesh, spin-polarised): 7.9 min on 16 vCPUs (Intel Xeon).", "HSE06 DFPT permittivity and Born charges with their ground state (28 atoms, 3×3×3 k-mesh, further k-points of its own for the field's response, spin-polarised): 7.0 min on 32 vCPUs (Intel Xeon).", "Together these used 20 vCPU-hours."]}}